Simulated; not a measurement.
{"fragment": "CCH2CHC", "formula": "C4H3", "face": "Ru(0001)", "about": "Part of a network of reactions for the thermal atomic layer deposition of Ru on itself. The slab was cut from the crystal at rev-vdW-DF2's lattice (a = 2.711, c = 4.276 Å), and is 6.4 Å thick, with its lowest 50% of atoms held. In rev-vdW-DF2's tests of this slab with Cl, CO and an adatom, a finer k-mesh than the energies' moved an energy of adsorption by up to 0.01 eV (0.5%), a wider cell (where the site was the same) by 0.01 eV (0.6%), and more held layers by 0.07 eV (3.3%), where the percentages are of those energies' mean size.", "method": "Plane-wave PAW DFT. rev-vdW-DF2 made the structures and vibrations, from starts that learned potentials proposed, and r²SCAN+rVV10, optB88-vdW and RPBE are single points on those structures. optB88-vdW is close kin to rev-vdW-DF2, so their agreement shows little, and RPBE has no dispersion, so it binds large fragments too weakly. A star marks what is adsorbed. Each fragment is alone in its cell on a clean face, where a film that grows is crowded and rough. Energies are electronic, with no zero-point energy unless they say so. The slab is Ru64, with its lowest 32 atoms held, in a cell of 1.02 nm² by 22.5 Å, with a dipole correction. Its k-mesh is 2×2 shifted for structures and 3×3 shifted for energies, which are extrapolated from a Gaussian smearing of 0.2 eV. Each energy had a search for lower electronic states. rev-vdW-DF2's also tested for a magnet, and the other methods have spin only where it found one. Free molecules and solids were relaxed in rev-vdW-DF2 too, in cells and meshes of their own, and each method has one cutoff for them and the slab. Atoms count as bonded within 1.22 times the sum of their covalent radii plus 0.1 Å, and hollows of different stacking aren't told apart. Wavenumbers are with the slab held still, so by the reduced mass the stretch of a bond to one of its atoms is too low, by up to about half where that atom is much the lighter.", "search": "The learned potential PET-MAD relaxed 112 starts, which were made by docking it at random sites. It then tried 64 changes to the lowest. Another learned potential relaxed 144 more starts. DFT relaxed 2 of the proposed structures.", "known_errors": ["Against 9 binding energies of H, O and small molecules on Ru, Rh and Ir, derived from measurements, the mean absolute error was 0.33 eV (29% of the mean size) in rev-vdW-DF2, 0.49 (43%) in r²SCAN+rVV10, 0.33 (29%) in optB88-vdW and 0.29 (25%) in RPBE. In rev-vdW-DF2, all of them were too strong. RPBE's error is mostly that of NH₃ and two alkanes, which it binds too weakly or not at all. In rev-vdW-DF2, 7 differences between them of over 0.2 eV (0.61 on average) were 25% off, and 100% had the right sign. So rev-vdW-DF2 missed our pass mark (0.2 eV and 25%, with differences under 50% off and 85% right in sign). Trends between faces are barely tested. No measured case had a halogen, a precursor or a large ligand, or was on Mo or a compound.", "A random 75 early fragments were searched again, about three times as hard and from another seed. In rev-vdW-DF2 that found a state over 0.1 eV lower (3% of a mean formation energy) in 6 of them, by at most 0.8 eV. The larger ones among them had had about 50 to 65 starts on PET-MAD, where later ones have 112."], "first_starts_that_became_something_else_on_PET-MAD": {"cyclo[CCCH2CH]*": 8, "cyclo[CCH(C)CH2]*": 7, "CCHCC* + 2 H*": 2, "CHCCHC* + H*": 2, "others": 1}, "formation_energy_eV": {"reaction": "4 CH4(g) → CCH2CHC* + 6.5 H2(g)", "rev-vdW-DF2": 3.17, "r²SCAN+rVV10": 3.55, "optB88-vdW": 3.32, "RPBE": 4.62, "range": "1.45 eV, 40% of their mean size (0.38 eV without RPBE)", "signs": "agree"}, "in_rev-vdW-DF2": {"bonded": "C to 3 Ru (×2); C to 1 Ru", "bonds_to_the_slab_Å": {"C1–Ru(s)": [2.0, 2.02, 2.11], "C2–Ru(s)": [2.24], "C7–Ru(s)": [1.99, 1.99, 2.09]}, "own_bonds_Å": {"C1–C2": 1.41, "C2–H3": 1.09, "C2–C4": 1.53, "C4–H5": 1.1, "C4–H6": 1.1, "C4–C7": 1.51}, "bader_charge_e": -0.89, "bader_charges_e": {"C1": -0.49, "C2": -0.09, "H3": 0.06, "C4": 0.06, "H5": 0.04, "H6": 0.04, "C7": -0.5}, "work_function_eV": {"clean": 5.3, "with_it": 4.83}, "d_band_centre_of_the_bonded_atoms_when_clean_eV": -1.46, "largest_move_of_a_slab_atom_Å": 0.12, "wavenumbers_cm-1": "162 253 298 390 401 449 484 515 571 782 866 935 1040 1093 1175 1186 1308 1389 2916 2972 3031", "poses_and_their_eV_above_it_on_the_structures_mesh": [["C to 3 Ru (×2); C to 1 Ru", 0.0], ["C to 3 Ru (×2); C to 1 Ru", 0.13]], "structure_Å": "C1 0.00 0.00 1.33; C2 1.00 -0.45 2.22; H3 1.60 0.29 2.76; C4 1.15 -1.92 2.62; H5 0.25 -2.35 3.10; H6 2.00 -2.05 3.31; C7 1.44 -2.50 1.26; Ru(s) -1.33 -0.85 0.09; Ru(s) 1.50 -0.78 0.06; Ru(s) 0.10 1.60 0.09; Ru(s) 0.03 -3.24 0.06; Ru(s) 2.88 -3.21 0.10"}, "run_times": ["a search for a fragment's poses with the learned potential PET-MAD (71 atoms): 493 s on 16 vCPUs (Intel Xeon).", "relaxations with a learned potential, and not DFT (71 atoms): 20 s on one shared H100.", "rev-vdW-DF2 relaxation of a slab, 3 runs (64 to 71 atoms): 29 to 147 s each on 16 vCPUs (AMD EPYC, Intel Xeon).", "rev-vdW-DF2 single point on a slab, with a search for lower electronic states, 3 runs (64 to 71 atoms): 16 to 357 s each on 16 vCPUs (AMD EPYC).", "r²SCAN+rVV10 single point on a slab, with a search for lower electronic states, 2 runs (64 to 71 atoms): 130 to 654 s each on 16 vCPUs (AMD EPYC, Intel Xeon).", "optB88-vdW single point on a slab, with a search for lower electronic states, 2 runs (64 to 71 atoms): 32 to 65 s each on 16 vCPUs (AMD EPYC, Intel Xeon).", "RPBE single point on a slab, with a search for lower electronic states, 2 runs (64 to 71 atoms): 24 to 58 s each on 16 vCPUs (AMD EPYC, Intel Xeon).", "rev-vdW-DF2 force constants of an adsorbate by finite differences in the DFT code, 2 runs (71 atoms): 959 to 1,434 s each on 16 vCPUs (Intel Xeon)."]}